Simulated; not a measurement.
{"formula": "CaAgCrF6", "space_group": "P-31c", "property": "magnetic ground state among collinear orders", "method": {"name": "r²SCAN+U (U = 1 eV on Cr)", "program": "dft", "known_error": "On oxides and halides with a U in our tests, it told rightly whether a magnet has a net moment or is an antiferromagnet in 158 of 184, missed measured ordered moments by 0.3 μB on average, and gave an order to 10 of 11 that really have none. Its competing phases and elements may have used one too. Put on one zero, their energies agreed within 0.13 meV per atom in nine of ten, but about one magnetic run in fifty ended in another state."}, "notes": ["The moments are spins alone, and a site's is that within a sphere whose radius is about 0.4 of its atom's shortest bond.", "In our tests on five chlorides and bromides, the gap in r²SCAN with a U was up to 1.5 eV too narrow. We have tested no fluoride, whose gap may be several eV too narrow."], "caution": "Some of these results are doubtful; see the notes after them.", "structure": {"cell": {"a": 5.682, "c": 9.343}, "sites": [["Ag", "2b", 0, 0, 0], ["Ca", "2c", "1/3", "2/3", 0.25], ["Cr", "2d", "2/3", "1/3", 0.25], ["F", "12i", 0.0453, 0.3896, 0.6376]], "relaxed_in": "r²SCAN+U (U = 1 eV on Cr)", "starting_structure": "a calculated one from the Alexandria database"}, "values": {"magnetic_order": "ferromagnetic", "kind_of_order_is_decided_in_this_method": false, "net_moment_μB_per_formula_unit": 3.0, "magnetisation_T": 0.27, "site_moments_μB": {"Cr": 2.41}, "list_of_orders": [{"order": "parallel spins", "energy_meV_per_magnetic_atom": 0}, {"order": "spins opposed in 2/3 of the Cr–Cr pairs at 5.68 Å and 1/3 at 5.71 Å", "energy_meV_per_magnetic_atom": 0.1}, {"order": "spins opposed in none of the Cr–Cr pairs at 5.68 Å and half at 5.71 Å", "energy_meV_per_magnetic_atom": 0.1}, {"order": "spins opposed in 2/3 of the Cr–Cr pairs at 5.68 Å and half at 5.71 Å", "energy_meV_per_magnetic_atom": 0.1}]}, "ground_state": {"method": "r²SCAN+U", "program": "dft", "energy_above_hull_meV_per_atom": 50}, "notes_on_the_results": {"notes": ["By their coarse meshes of k-points, the list's energies can be several meV off.", "The lowest orders that were compared lie within 1 meV per magnetic atom of each other, so in this method the crystal would order only below about 10 K, if at all, unless other pairs of spins couple more strongly.", "The magnetic order is undecided, since the lowest states are too close to rank with confidence. One of them has opposed spins and no net moment, and the values are for another.", "This is the lowest state found from seven collinear starts. The list's distances and energies, per Cr, are from rougher runs with fewer k-points, on the structure relaxed from parallel spins. The gap depends on the order: in r²SCAN+U and on the same k-points, another state, with opposed spins and no net moment, has a gap that is 0.22 eV wider. The list leaves out further states, from +0.2 up."]}}